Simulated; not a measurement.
{"formula": "CaPd2Au10", "space_group": "Fmmm", "property": "relaxed structure and formation energy", "method": {"name": "r²SCAN", "program": "dft", "known_error": "On alloys and other crystals with few anions or none in our tests, it missed measured formation enthalpies by 0.05 eV per atom and volumes by 1.5% on average. Its competing phases and elements may have used any of our builds. Put on one zero, their energies agreed within 0.13 meV per atom in nine of ten, but about one magnetic run in fifty ended in another state."}, "notes": ["A learned potential took the relaxation's first steps, and DFT finished it. No distortion of lower symmetry was looked for, except any that an order of spins or orbitals brings, so the crystal may be unstable against one.", "The values with spin–orbit coupling rest on a further run, with no atom moved. All the others leave it out.", "The hull is built from a list of measured and predicted phases of these elements, in the same method. Most of those were relaxed by a learned potential and then loosely by DFT, which in a few left the potential's cell as it was.", "In our tests the cohesive energies of 22 transition metals missed by 0.4 eV per atom on average, and a compound carries its elements' errors in proportion.", "The states at the Fermi level are averaged over about 0.1 eV.", "A label such as Au1 counts that element's sites, in the structure's order.", "The formation energy is relative to fcc Ca, fcc Pd (ferromagnetic in r²SCAN, unlike the real metal; the moments lower that metal by about 10 meV per Pd atom) and fcc Au.", "Our list of phases has no other structure of this formula, so none was compared."], "values": {"formation_energy_eV_per_atom": -0.227, "energy_above_hull_meV_per_atom": 35, "cohesive_energy_eV_per_atom": 3.65, "band_gap_eV": 0.0, "states_at_fermi_level_per_eV_per_atom": 0.29, "unenhanced_sommerfeld_coefficient_mJ_per_K2_per_mol_of_atoms": 0.69, "density_g_per_cm3": 15.18, "volume_Å3_per_atom": 18.7, "magnetic_order": "none", "formation_energy_with_spin_orbit_eV_per_atom": -0.226, "band_gap_with_spin_orbit_eV": 0.0, "states_at_fermi_level_with_spin_orbit_per_eV_per_atom": 0.3, "dimensions_of_bonding": 3, "is_polar": false, "nearest_neighbours_Å": {"Pd–Au": 2.71, "Au–Au": 2.75, "Ca–Au": 3.15}, "neighbours": {"Ca": "16 Au (4 at 3.15, 8 at 3.48 and 4 at 3.59 Å) and 4 Pd at 3.54 Å", "Pd": "8 Au (4 at 2.71 and 4 at 2.80 Å), 2 Pd at 2.84 Å and 2 Ca at 3.54 Å [icosahedron]", "Au1": "10 Au (4 at 2.75, 2 at 2.84 and 4 at 2.88 Å) and 2 Ca at 3.59 Å [icosahedron]", "Au2": "2 Pd at 2.71 Å, 8 Au at 2.75 to 3.09 Å and 2 Ca at 3.48 Å [distorted icosahedron]", "Au3": "2 Pd at 2.80 Å, 11 Au (7 at 2.88 to 3.09 and 4 at 3.47 to 3.58 Å) and 1 Ca at 3.15 Å"}, "lowest_mixture_of_other_formulas": [{"formula": "Pd3Au8", "space_group": "C2/m", "share_of_atoms": 0.462, "formation_energy_eV_per_atom": -0.099, "structure_is_from": "Alexandria"}, {"formula": "CaAu6", "space_group": "C2/c", "share_of_atoms": 0.343, "formation_energy_eV_per_atom": -0.388, "structure_is_from": "OQMD"}, {"formula": "CaPdAu5", "space_group": "I-4m2", "share_of_atoms": 0.196, "formation_energy_eV_per_atom": -0.429, "structure_is_by_analogy": true}], "energy_above_that_mixture_meV_per_atom": 35}, "structure": {"cell": {"a": 5.685, "b": 12.989, "c": 13.167}, "sites": [["Ca", "4a", 0, 0, 0], ["Pd", "8e", 0.25, 0.25, 0], ["Au", "8d", 0.25, 0, 0.25], ["Au", "16m", 0, 0.1097, 0.3928], ["Au", "16m", 0, 0.1736, 0.1671]], "relaxed_in": "r²SCAN", "before_relaxation": {"source": "a calculated one from the Alexandria database", "space_group": "Fmmm", "cell": {"a": 5.679, "b": 13.261, "c": 13.283}, "sites": [["Ca", "4a", 0, 0, 0], ["Pd", "8e", 0.25, 0.25, 0], ["Au", "8d", 0.25, 0, 0.25], ["Au", "16m", 0, 0.1097, 0.3928], ["Au", "16m", 0, 0.1739, 0.1677]]}}, "notes_on_the_results": {"notes": ["No lower state came from starting with parallel or opposed spins."]}, "run_times": {"relaxation_and_ground_state": ["The learned potential PET-MAD, first guess at the structure, which DFT may not use (13 atoms): 11 s on 4 vCPUs (AMD EPYC).", "r²SCAN single point, 3 runs (13 atoms): from 16 s (45 k-points, spin-polarised) to 17 s (192 k-points, light settings) on 4 vCPUs (AMD EPYC), summing to 49 s.", "r²SCAN single point, 9 runs: from 11 s (13 atoms, 160 k-points, spin-polarised, light settings) to 64 s (26 atoms, 96 k-points, spin-polarised, light settings) on 16 vCPUs (AMD EPYC), summing to 3.2 min.", "r²SCAN relaxation (13 atoms, 160 k-points, 6 steps): 17 s on 16 vCPUs (Intel Xeon).", "r²SCAN single point with band energies (13 atoms, 180 k-points, bands at 160 k-points): 21 s on 16 vCPUs (AMD EPYC).", "r²SCAN single point with density of states (13 atoms, 5×5×5 k-mesh, 10×10×10 k-mesh for the density of states): 16 s on 16 vCPUs (AMD EPYC).", "r²SCAN+SOC single point with density of states (13 atoms, 5×5×5 k-mesh, 10×10×10 k-mesh for the density of states): 67 s on 16 vCPUs (AMD EPYC).", "Together these used 88 vCPU-minutes."]}}